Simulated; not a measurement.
{"formula": "Sr4Sb2O", "space_group": "I4/mmm", "property": "refractive index and optical absorption", "method": {"name": "r²SCAN+rVV10 by independent particles, moved to HSE06's gap, without excitons, local fields, phonons or spin–orbit coupling", "program": "dft", "known_error": "In our tests on 54 crystals with direct gaps over 1.2 eV, it missed the refractive index measured below the gap by 3% on average, while Abbe numbers were about a quarter too high, and absorption near the edge was often only half the measured."}, "notes": ["If p, d or f levels of Sb form a band edge, spin–orbit coupling mixes them, which can shrink the spread between polarisations.", "The onsets share the error of HSE06's gap. In our tests on 150 semiconductors to which it gave 1 to 4 eV, HSE06 missed the measured gap by 0.3 eV on average, and was up to about 1 eV too narrow in ionic ones.", "Coordinates of k are in the reciprocal axes of the conventional cell.", "The remaining notes are on the crystal's structure and ground state.", "The gap in r²SCAN+rVV10 is typically 20 to 30% too narrow, by our tests.", "With spin–orbit coupling a gap in r²SCAN+rVV10 is usually too narrow, so it needn't be nearer the real one than the gap without."], "caution": "Some of these results are doubtful; see the notes after them.", "values": {"refractive_index_at_long_wavelengths": 2.69, "electronic_permittivity": 7.24, "refractive_index_at_589_nm": 3.14, "refractive_index_at_589_nm_by_polarisation": {"across c": 3.18, "along c": 3.07}, "birefringence_at_long_wavelengths": 0.081, "birefringence_at_589_nm": 0.103, "abbe_number": null, "onset_of_direct_absorption_at_1_per_μm_eV": 1.7, "onset_above_band_gap_eV": 0.16, "onset_of_direct_absorption_at_10_per_μm_eV": 2.4, "direct_absorption_at_589_nm_per_μm": 4.9, "efficiency_of_an_ideal_solar_cell_0.5_μm_thick_by_direct_absorption_percent": 25.3}, "structure": {"cell": {"a": 4.957, "c": 17.209}, "sites": [["Sr", "4c", 0, 0.5, 0], ["Sr", "4e", 0, 0, 0.1681], ["Sb", "4e", 0, 0, 0.362], ["O", "2a", 0, 0, 0]], "relaxed_in": "r²SCAN+rVV10", "starting_structure": "a calculated one from the Materials Project"}, "ground_state": {"method": "r²SCAN+rVV10", "program": "dft", "energy_above_hull_meV_per_atom": 0, "magnetic_order": "none"}, "notes_on_the_results": {"notes": ["Every transition is moved up by 0.26 eV, which makes the least direct gap 1.69 eV, as in HSE06. The band gap in HSE06 is 1.54 eV, and without phonons nothing is absorbed between the two.", "The transition across r²SCAN+rVV10's least direct gap, at the zone-boundary point k = (0, 0, 1), is allowed: its Kane energy 2|p|²/m is 4.37 eV, as a mean over polarisations (6.5 across c and 0.00 along c). That is summed over the 2 transitions within about 0.03 eV of the lowest.", "Some polarisation reaches 1 per μm at 1.69 eV, and at 2.32 eV all of them do, a spread of 0.63 eV. By axis, it is first reached at 1.69 eV across c and 2.32 eV along c.", "Up to 9 eV, the mean ε₂, smoothed, has peaks of 12 at 3.4 eV and 9.6 at 4.6 eV.", "Light of 589 nm lies above the direct gap, so the index there is the real part of a complex one, which we haven't tested and which can change fast with the wavelength. The mean index rises by 0.2832 from 656 to 486 nm, for an Abbe number of 7.6, which doesn't count, since the crystal absorbs at or near those wavelengths.", "Sunlight (AM1.5G) offers 27.7 mA/cm² above the band gap of 1.54 eV, of which a film 500 nm thick on a mirror, with no reflection at its front, absorbs 22.3 by direct transitions. With only the radiative loss of a perfect absorber with that gap, a film's efficiency would be 25.3%.", "Spin–orbit coupling, which is left out, narrows the least direct gap by 0.20 eV, and may move the onsets by as much. The absorption at 589 nm could then be much stronger."]}, "run_times": {"this_property": ["HSE06 single point (7 atoms, 64 k-points): 8 s on 16 vCPUs (AMD EPYC).", "r²SCAN+rVV10 single point with independent-particle optics, 2 runs (7 atoms, 72 k-points): 19 s (1 k-point for the optics, 32 empty bands) and 73 s (58 empty bands) on 4 vCPUs (AMD EPYC).", "Together these used 8.3 vCPU-minutes."]}}